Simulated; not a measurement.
{"series": "Exchange of Ph in SiPh(OMe)3 with a co-reactant, in the gas", "what_changes": "the co-reactant", "about": "These values are gathered from the members' own records, and the series may have further members that aren't given here. A pair of members is compared in the methods that have both. The methods disagree on it if two put it in opposite orders, each by more than any stated margin, and it's otherwise too close to tell if one is within that margin. Signs are counted likewise. A percentage is null where the mean size is within the margin. Agreement between methods doesn't show that they're right.", "quantities": [{"quantity": "the reaction's enthalpy at 298 K, in kJ/mol", "methods_and_checks": ["Single points, in Gaussian bases, on PBE0-D3(BJ) structures, with shared vibrational and spin–orbit terms. CCSD(T) is in a triple-zeta basis, with MP2's correction to quadruple zeta. A member may never have been made. The check that follows covers only the members that are marked as within it. On 30 measured exchange enthalpies (nearly all the mean, per ligand, of replacing all of a centre's halides, methyls or hydrides with HF or water), ωB97M-V is off by a mean of 5 kJ/mol (11%), and passes the marks that were set beforehand."], "members": [{"member": "HF, which leaves F on the centre and gives H–Ph", "ωB97M-V": -143.3, "PBE0-D3(BJ)": -134.4, "r²SCAN-D4": -147.8, "ωB97M(2)": -140.5, "CCSD(T)": -143.0}, {"member": "NH3, which leaves NH2 on the centre and gives H–Ph", "ωB97M-V": -58.6, "PBE0-D3(BJ)": -54.1, "r²SCAN-D4": -58.4, "ωB97M(2)": -56.0, "CCSD(T)": -56.9}, {"member": "H2O, which leaves OH on the centre and gives H–Ph", "ωB97M-V": -104.1, "PBE0-D3(BJ)": -97.1, "r²SCAN-D4": -106.5, "ωB97M(2)": -101.8, "CCSD(T)": -103.8}], "agreement": {"margin": 4.0, "all methods": {"on_each_member's_sign": {"agree": 3, "disagree": 0}, "on_each_pair's_order": {"agree": 3, "disagree": 0}}, "PBE0-D3(BJ) against ωB97M-V": {"on_each_member's_sign": {"agree": 3, "disagree": 0}, "on_each_pair's_order": {"agree": 3, "disagree": 0}, "mean_difference": 6.8, "mean_absolute_difference_as_percent_of_the_mean_size": 6.7, "mean_absolute_difference_in_changes_between_members_as_percent_of_their_mean_size": 5.2}, "r²SCAN-D4 against ωB97M-V": {"on_each_member's_sign": {"agree": 3, "disagree": 0}, "on_each_pair's_order": {"agree": 3, "disagree": 0}, "mean_difference": -2.23, "mean_absolute_difference_as_percent_of_the_mean_size": 2.3, "mean_absolute_difference_in_changes_between_members_as_percent_of_their_mean_size": 5.5}, "ωB97M(2) against ωB97M-V": {"on_each_member's_sign": {"agree": 3, "disagree": 0}, "on_each_pair's_order": {"agree": 3, "disagree": 0}, "mean_difference": 2.57, "mean_absolute_difference_as_percent_of_the_mean_size": 2.5, "mean_absolute_difference_in_changes_between_members_as_percent_of_their_mean_size": 0.6}, "CCSD(T) against ωB97M-V": {"on_each_member's_sign": {"agree": 3, "disagree": 0}, "on_each_pair's_order": {"agree": 3, "disagree": 0}, "mean_difference": 0.767, "mean_absolute_difference_as_percent_of_the_mean_size": 0.8, "mean_absolute_difference_in_changes_between_members_as_percent_of_their_mean_size": 1.7}}}, {"quantity": "the saddle point's enthalpy over the separate reactants at 298 K, in kJ/mol", "methods_and_checks": ["Single points, in Gaussian bases, on PBE0-D3(BJ) structures, with shared vibrational and spin–orbit terms. CCSD(T) is in a triple-zeta basis, with MP2's correction to quadruple zeta. A member may never have been made. The check that follows covers only the members that are marked as within it. A check on 9 measured activation energies (of β-hydride elimination from alkyls of B, Al and Ga, and of the decay of SiH4, Si2H6 and GeH4) missed its marks, as only 5 gave a saddle in PBE0. With ωB97M-V added for such saddles, 9 of the same cases give one, and ωB97M-V is off by a mean of 10 kJ/mol (6.3%), and most on Si2H6, whose saddle lies under its products. Its changes between like molecules are 83% off, and too few are clear for a verdict. Any complex of the two reactants isn't calculated here. Where a Lewis acid meets a base such as NH3 or H2O, the barrier from their complex can be higher by 100 kJ/mol or more."], "members": [{"member": "HF, which leaves F on the centre and gives H–Ph", "ωB97M-V": 115.9, "PBE0-D3(BJ)": 110.5, "r²SCAN-D4": 92.1, "ωB97M(2)": 122.8, "CCSD(T)": 127.8}, {"member": "NH3, which leaves NH2 on the centre and gives H–Ph", "ωB97M-V": 185.0, "PBE0-D3(BJ)": 172.9, "r²SCAN-D4": 167.8, "ωB97M(2)": 189.9, "CCSD(T)": 190.0}, {"member": "H2O, which leaves OH on the centre and gives H–Ph", "ωB97M-V": 147.6, "PBE0-D3(BJ)": 138.8, "r²SCAN-D4": 124.6, "ωB97M(2)": 152.5, "CCSD(T)": 154.3}], "agreement": {"margin": 4.0, "all methods": {"on_each_member's_sign": {"agree": 3, "disagree": 0}, "on_each_pair's_order": {"agree": 3, "disagree": 0}}, "PBE0-D3(BJ) against ωB97M-V": {"on_each_member's_sign": {"agree": 3, "disagree": 0}, "on_each_pair's_order": {"agree": 3, "disagree": 0}, "mean_difference": -8.77, "mean_absolute_difference_as_percent_of_the_mean_size": 5.9, "mean_absolute_difference_in_changes_between_members_as_percent_of_their_mean_size": 9.7}, "r²SCAN-D4 against ωB97M-V": {"on_each_member's_sign": {"agree": 3, "disagree": 0}, "on_each_pair's_order": {"agree": 3, "disagree": 0}, "mean_difference": -21.3, "mean_absolute_difference_as_percent_of_the_mean_size": 14.3, "mean_absolute_difference_in_changes_between_members_as_percent_of_their_mean_size": 9.6}, "ωB97M(2) against ωB97M-V": {"on_each_member's_sign": {"agree": 3, "disagree": 0}, "on_each_pair's_order": {"agree": 3, "disagree": 0}, "mean_difference": 5.57, "mean_absolute_difference_as_percent_of_the_mean_size": 3.7, "mean_absolute_difference_in_changes_between_members_as_percent_of_their_mean_size": 2.9}, "CCSD(T) against ωB97M-V": {"on_each_member's_sign": {"agree": 3, "disagree": 0}, "on_each_pair's_order": {"agree": 3, "disagree": 0}, "mean_difference": 7.87, "mean_absolute_difference_as_percent_of_the_mean_size": 5.3, "mean_absolute_difference_in_changes_between_members_as_percent_of_their_mean_size": 10.0}}}]}